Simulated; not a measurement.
{"formula": "TbS2", "space_group": "P4/nmm", "property": "Seebeck coefficient against doping and temperature", "of": {"carriers": "holes"}, "method": {"name": "Boltzmann equation at a constant relaxation time, on HSE06's bands without spin–orbit coupling, as our own script fitted them to its levels and r²SCAN's", "program": "Our DFT code and BoltzTraP2 26.3.1", "known_error": "In our tests on five undoped semimetals at 300 K, it had the wrong sign in two, and missed the measured coefficients by 8 to 79 μV/K, while it gave another, Fe₂VAl, a false gap of about 1 eV. In later tests with our DFT code on ScAs and WSi₂, whose bands overlap by over 1 eV, it had the right signs, and missed their small coefficients by up to 7 μV/K. Our only test on a doped crystal whose bands overlap by over 0.1 eV in r²SCAN was Cu₃SbSe₄, which is really a semiconductor, and there it missed measured coefficients by up to 370 μV/K. Those tests were with spin–orbit coupling."}, "notes": ["Each mass is that of one parabolic band with as many holes and the same conductivity or Seebeck coefficient. Those are of the holes alone, and count the undoped crystal's own among them. The Seebeck mass is null where no such band was found.", "While one sign of carrier conducts, the coefficient depends on how the relaxation time changes with energy, and not on its length. The second set of values has scattering in proportion to the density of states, which in doped crystals missed measurements by more, nearly always falling short, and sometimes had the wrong sign. Among undoped semimetals it had the measured sign in CoSi, NbP, NbAs, TaAs and ScAs, but on r²SCAN's bands not in Fe₂VAl.", "Doping only moves the Fermi level in the static crystal's bands, which is crude at 10²¹ per cm³. Phonon drag and polarons are left out, and whether the crystal can be so doped or so heated isn't calculated.", "The remaining notes are on the crystal's structure and ground state.", "A real form can lie above another if it is made at high pressure or temperature. DFT can also misrank two forms, as r²SCAN puts rutile above anatase, and hcp Co above bcc.", "Tb is calculated as trivalent, with its 4f electrons held in the core, so their moment and levels are left out. Its PAW file is pslibrary's, regenerated with an added f projector that was set by agreement with VASP."], "caution": "Some of these results are doubtful; see the notes after them.", "structure": {"origin_choice": 2, "cell": {"a": 3.872, "c": 7.958}, "sites": [["Tb", "2c", 0.25, 0.25, 0.2734], ["S", "2a", 0.75, 0.25, 0], ["S", "2c", 0.25, 0.25, 0.6323]], "relaxed_in": "r²SCAN", "starting_structure": "a calculated one from the Materials Project"}, "values": {"seebeck_coefficient_microvolt_per_K": null}, "ground_state": {"method": "r²SCAN", "program": "our DFT code", "energy_above_hull_meV_per_atom": 73, "magnetic_order_without_4f_moments": "none"}, "notes_on_the_results": {"notes": ["The fit to HSE06's levels misses by more than our check allows. The interpolation misses further points by about 100 meV, which is more than our check allows. So the figures are only a guide, and aren't counted as this crystal's values.", "The bands are r²SCAN's, corrected by a fit to HSE06's own levels at 79 k-points. Near the edges the fit misses a point that is left out of it by about 104 meV, on average.", "The bands have an overlap of 5.23 eV, against an overlap of 4.51 eV in r²SCAN. A narrow gap or an overlap can change much with the method, and these results with it. The 4f electrons of Tb are held in the core. That leaves out their moments, which would scatter the carriers, and their levels, which may lie in the gap and trap them.", "Within 0.3 eV of their top, the valence bands have maxima at A (one valley). Valleys with a barrier of under 15 meV between them count as one.", "These bands leave out spin–orbit coupling, which our DFT code can't give with the PAW files that we made to hold 4f in the core. It would change the coefficient wherever it splits or moves a band's edge. In VASP's r²SCAN, the bands have an overlap of 4.51 eV with it, and an overlap of 4.51 eV without.", "BoltzTraP2 interpolated the bands from 740 k-points that symmetry leaves distinct, and misses further points in and around the overlap by about 100 meV.", "If the real crystal has a gap, even HSE06 may leave it too narrow or closed, since the structure was relaxed without one, which can move the bonds that set it.", "The undoped crystal's own electrons and holes change the coefficient by 10 μV/K or more up to 10²¹ per cm³ at 300 K, up to 10²¹ at 600 K and up to 10²¹ at 900 K, and the second set's often at heavier doping and lower temperature too. Those values, of which some even have their sign reversed, hang on the overlap, and on giving electrons and holes the same relaxation time.", "The undoped values hang on the overlap, and the coefficient above all on the assumption that electrons and holes have the same relaxation time.", "The values without an axis are for grains of all orientations side by side. It can conduct under 5% as well along c as it does at best, so the coefficient there is of little use, and a few carriers of the other sign can set it.", "No doping that was calculated gives the coefficient the carriers' own sign, so they have no power factor.", "The remaining notes are on the crystal's structure and ground state.", "The crystal lies 73 meV per atom above another structure of this formula, one from the Materials Project in space group P2_1/c."]}, "run_times": {"this_property": ["Our DFT code, r²SCAN single point with band energies, 7 runs (6 atoms, 432 k-points): from 13 s (bands at 50 k-points) to 24 s (bands at 249 k-points) on 4 vCPUs (Intel Xeon), summing to 2.0 min.", "Gaussian-process model of a hybrid's correction to the bands, 4 runs: 2 s each on 4 vCPUs, summing to 8 s.", "Our DFT code, HSE06 single point with band energies, 3 runs (6 atoms, 64 k-points, light settings): from 62 s (bands at 16 k-points) to 1.7 min (bands at 28 k-points) on 16 vCPUs (Intel Xeon), summing to 3.9 min.", "BoltzTraP2, band interpolation and Boltzmann transport (6 atoms, 18 bands, 740 irreducible k-points): 31 s on 4 vCPUs (Intel Xeon).", "BoltzTraP2, band interpolation and search for valleys (6 atoms, 18 bands, 740 irreducible k-points): 20 s on 4 vCPUs (Intel Xeon).", "Together these used 74 vCPU-minutes."]}}